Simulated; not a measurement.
{"formula": "Pt4Zn3Al", "space_group": "I4/mmm", "property": "surface energy and work function", "of": {"face": "(1 0 1)", "termination": "half a plane of Zn, with Pt at 0.47 Å, Zn at 0.96 Å, Pt at 1.46 Å and Al at 1.93 Å beneath it as cut"}, "method": {"name": "r²SCAN on a slab", "program": "dft", "known_error": "In our r²SCAN tests, work functions were 0.2 eV too low on average and up to 0.7 (37 faces of 16 crystals), and five elements' mean surface energies within 21% of measurement; compounds' are untested."}, "notes": ["The surface stress is rough: in our test on one face of a metal, it went from 0.8 to 1.9 N/m with the mesh and the thickness.", "The cut leaves half of one plane on each side, and a face that ends in a whole plane can have very different values.", "The slab is bare and stoichiometric. A learned potential (PET-OMat) chose its cut and starting positions, from which r²SCAN relaxed it. A reconstruction may have been missed, and no other thickness was tried.", "The values leave out spin–orbit coupling."], "values": {"surface_energy_J_per_m2": 1.86, "work_function_eV": 4.66, "tensile_surface_stress_averaged_over_directions_N_per_m": 2.7, "outer_atoms_move_out_from_slab_middle_A": {"Zn": -0.1}}, "structure": {"cell": {"a": 4.025, "c": 14.002}, "sites": [["Pt", "8g", 0, 0.5, 0.1222], ["Zn", "2a", 0, 0, 0], ["Zn", "4e", 0, 0, 0.2484], ["Al", "2b", 0, 0, 0.5]], "relaxed_in": "r²SCAN", "starting_structure": "a calculated one from the Alexandria database", "slab": {"atoms": 48, "thickness_A": 11.6, "surface_cell": {"a": 7.56, "b": 8.05, "gamma": 74.6}}}, "ground_state": {"method": "r²SCAN", "program": "dft", "energy_above_hull_meV_per_atom": 2, "magnetic_order": "none"}, "notes_on_the_results": {"notes": ["The cut breaks 27.3 Pt–Zn (2.64 to 2.71 Å), 13.6 Pt–Pt (2.85 Å), 6.8 Pt–Al (2.64 Å), 6.8 Zn–Al (2.85 Å) and 6.8 Zn–Zn (2.85 Å) bonds per nm², for the two new faces together.", "Another cut of this face gives 1.85 J/m², as the mean of its two sides.", "Another cut of this face gives 1.81 J/m², as the mean of its two sides.", "Another cut of this face gives 1.84 J/m², as the mean of its two sides."]}, "run_times": {"this_property": ["The learned potential PET-OMat, first guess at the structure, which DFT may not use (8 atoms): 7 s on 4 vCPUs (Intel Xeon).", "The learned potential PET-OMat, screening and relaxations of candidate slabs, 3 runs (at most 112 atoms): from 27 s (1 face) to 3.1 min (14 faces) on 16 vCPUs, summing to 4.1 min.", "r²SCAN relaxation in a fixed cell (40 atoms, 28 k-points, cell with vacuum, 5 steps): 5 s on one H100 GPU.", "r²SCAN relaxation in a fixed cell, 5 runs (cell with vacuum): from 34 s (24 atoms, 45 k-points, 5 steps) to 4.6 min (48 atoms, 25 k-points, 6 steps) on 16 vCPUs, summing to 8.0 min.", "r²SCAN single point, 7 runs: from 56 s (24 atoms, 112 k-points, cell with vacuum) to 3.6 min (48 atoms, 56 k-points, cell with vacuum) on 16 vCPUs, summing to 14 min.", "r²SCAN single point, 3 runs: from 1.8 min (8 atoms, 1,800 k-points) to 2.8 min (16 atoms, 10×10×10 k-mesh) on 4 vCPUs (Intel Xeon), summing to 6.9 min.", "Together these used 7.4 vCPU-hours and 5 s of an H100.", "These runs were for 6 cuts of its faces together."]}}